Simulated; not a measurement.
{"formula": "Sc6Mg2N", "space_group": "Fm-3m", "property": "magnetic ground state among collinear orders", "method": {"name": "r²SCAN", "program": "dft", "known_error": "On metals with no moment on V to Ni or in an f shell in our tests, it told rightly whether a magnet has a net moment or is an antiferromagnet in 4 of 7, gave moments to 7 of 18 that have no magnetic order, and made weak magnets' moments several times too large. Its competing phases and elements may have used one too. Put on one zero, their energies agreed within 0.13 meV per atom in nine of ten, but about one magnetic run in fifty ended in another state."}, "values": {"magnetic_order": "none", "kind_of_order_is_decided_in_this_method": true, "net_moment_μB_per_formula_unit": 0.0}, "structure": {"cell": {"a": 9.136}, "sites": [["Sc", "24e", 0.2423, 0, 0], ["Mg", "8c", 0.25, 0.25, 0.25], ["N", "4a", 0, 0, 0]], "relaxed_in": "r²SCAN", "starting_structure": "a calculated one from the Alexandria database"}, "ground_state": {"method": "r²SCAN", "program": "dft", "energy_above_hull_meV_per_atom": 33}, "notes_on_the_results": {"notes": ["No lower state came from starting with parallel or opposed spins."]}}